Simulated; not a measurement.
{"formula": "Sc3C2Sb", "space_group": "P6_3/mmc", "property": "magnetic ground state among collinear orders", "method": {"name": "r²SCAN", "program": "dft", "known_error": "On metals with no moment on V to Ni or in an f shell in our tests, it told rightly whether a magnet has a net moment or is an antiferromagnet in 4 of 7, gave moments to 7 of 18 that have no magnetic order, and made weak magnets' moments several times too large. Its competing phases and elements may have used any of our builds. Put on one zero, their energies agreed within 0.13 meV per atom in nine of ten, but about one magnetic run in fifty ended in another state."}, "notes": ["The moments are spins alone, and a site's is that within a sphere whose radius is about 0.4 of its atom's shortest bond.", "The values with spin–orbit coupling rest on a further run, with no atom moved and the spins started along c. All the others leave it out."], "caution": "Some of these results are doubtful; see the notes after them.", "structure": {"cell": {"a": 3.362, "c": 20.321}, "sites": [["Sc", "2a", 0, 0, 0], ["Sc", "4f", "1/3", "2/3", 0.1235], ["C", "4f", "1/3", "2/3", 0.5708], ["Sb", "2b", 0, 0, 0.25]], "relaxed_in": "r²SCAN", "starting_structure": "a calculated one from the Open Quantum Materials Database"}, "values": {"magnetic_order": "ferromagnetic", "kind_of_order_is_decided_in_this_method": false, "net_moment_μB_per_formula_unit": 0.16, "magnetisation_T": 0.019, "site_moments_μB": {"C": 0.05}, "spin_polarisation_at_fermi_level_percent": -40, "with_spin_orbit": {"net_spin_moment_μB_per_formula_unit": 0.1}, "without_it_on_the_same_k_points": {"net_spin_moment_μB_per_formula_unit": 0.11}, "list_of_orders": [{"order": "parallel spins", "energy_meV_per_magnetic_atom": 0}, {"order": "no moments", "energy_meV_per_magnetic_atom": 2.2}]}, "ground_state": {"method": "r²SCAN", "program": "dft", "energy_above_hull_meV_per_atom": 64}, "notes_on_the_results": {"notes": ["By their coarse meshes of k-points, the list's energies can be several meV off.", "The polarisation is averaged over about 0.1 eV, and is negative since it favours the minority spin.", "The magnetic order is undecided, since no order with opposed spins was tried. The values are for parallel spins. DFT often gives a metal weak moments that the real one lacks, so this one's may not be real.", "This is the lowest state found from two collinear starts. The list's distances and energies, per C, are from rougher runs with fewer k-points, on the structure relaxed from parallel spins. With the two compared states relaxed and with the full k-points, the best other state lies 0.8 meV per C higher."]}}